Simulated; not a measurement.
{"formula": "Sc12ZnAl3", "space_group": "P4/mmm", "property": "plasma frequency and Fermi velocity", "method": {"name": "r²SCAN", "program": "The DFT code and BoltzTraP2 26.3.1", "known_error": "In our tests on 28 metals, its plasma frequencies missed the measured ones by 13% in the median and were mostly too high, most of all in the magnets Fe and FeSn, at 1.7 and 2.6 times the measured."}, "notes": ["BoltzTraP2 interpolated the bands from 396 irreducible k-points. The sums over the Fermi surface are at 300 K, without spin–orbit coupling. The plasma frequency is Drude's, unscreened. All electrons are taken to have one mean free path λ, which isn't calculated. Correlations that make electrons heavier are left out.", "These are the figures of the magnetic order that is given, and can change much with that order.", "The remaining notes are on the crystal's structure and ground state.", "r²SCAN can give a metal moments that are too large, or that the real one lacks, and can choose the wrong order."], "caution": "The crystal's structure or ground state is in some doubt; see the notes after the results.", "structure": {"cell": {"a": 4.431, "c": 17.7}, "sites": [["Sc", "1a", 0, 0, 0], ["Sc", "1b", 0, 0, 0.5], ["Sc", "2g", 0, 0, 0.2481], ["Sc", "4i", 0, 0.5, 0.1236], ["Sc", "4i", 0, 0.5, 0.3745], ["Zn", "1c", 0.5, 0.5, 0], ["Al", "1d", 0.5, 0.5, 0.5], ["Al", "2h", 0.5, 0.5, 0.2481]], "relaxed_in": "r²SCAN", "starting_structure": "a calculated one from the Alexandria database"}, "values": {"plasma_frequency_eV": 2.27, "rms_fermi_velocity_1e5_m_per_s": 2.25, "resistivity_times_mean_free_path_1e-16_ohm_m2": 25.3, "lowest_plasma_frequency_eV": 2.08, "highest_plasma_frequency_eV": 2.36, "resistivity_times_mean_free_path_along_best_axis_1e-16_ohm_m2": 23.0, "resistivity_times_mean_free_path_along_worst_axis_1e-16_ohm_m2": 31.6, "spin_polarisation_of_current_percent": 1}, "ground_state": {"method": "r²SCAN", "program": "dft", "energy_above_hull_meV_per_atom": 55, "magnetic_order": "ferromagnetic", "kind_of_order_is_decided_in_this_method": false}, "notes_on_the_results": {"notes": ["The plasma frequency is 2.36 eV in the ab plane and 2.08 along c, with a root mean square of 2.27.", "The resistivity times λ is 23.0 × 10⁻¹⁶ Ω m² in the ab plane and 31.6 along c, with a harmonic mean of 25.3.", "The mean plasma frequency is 1.62 eV for the majority spin and 1.60 eV for the minority spin, which add in squares. In these sums the two spins have 0.71 and 0.14 states per eV and atom, with root-mean-square velocities of 1.75 and 3.86 × 10⁵ m/s. With one relaxation time, the current's spin polarisation is 1%, in favour of the majority spin.", "The remaining notes are on the crystal's structure and ground state.", "The magnetic order is undecided, since the lowest states are too close to rank with confidence."]}, "run_times": {"this_property": ["r²SCAN single point with band energies, 7 runs (16 atoms, 768 k-points, spin-polarised): from 41 s (bands at 40 k-points) to 2.1 min (bands at 320 k-points) on 16 vCPUs (AMD EPYC), summing to 9.5 min.", "BoltzTraP2, band interpolation and Boltzmann transport, 4 runs (16 atoms, 24 bands): from 4 s (40 irreducible k-points) to 6 s (396 irreducible k-points) on 4 vCPUs (AMD EPYC), summing to 19 s.", "Together these used 2.6 vCPU-hours."]}}